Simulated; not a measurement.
{"formula": "UPdSb", "space_group": "P6_3/mmc", "property": "surface energy and work function", "of": {"face": "(1 0 -1 0)", "termination": "PdSb, with 2 U at 1.33 Å beneath it as cut"}, "method": {"name": "r²SCAN on a slab", "program": "dft", "known_error": "In our r²SCAN tests on four faces of Fe and Ni, work functions were 0.25 to 1.0 eV too low, and Fe's mean surface energy matched measurement; other magnets' are untested."}, "notes": ["The slab was started in the crystal's magnetic order, and no other was tried at the face.", "Its f electrons can settle in other orbitals than the crystal's, which isn't checked directly. In our tests that moved a metal's surface energy by about 0.1 J/m², and made an oxide's far too high.", "The surface stress is rough: in our test on one face of a metal, it went from 0.8 to 1.9 N/m with the mesh and the thickness.", "The moments are sizes, for each element's outermost atoms, however deep those lie. Each is within a sphere whose radius is about 0.4 of its atom's shortest bond, so a change in that bond at the face changes the value by that alone.", "The cut breaks 11.3 Pd–Sb (2.67 Å), 11.3 U–Pd (3.32 Å) and 11.3 U–Sb (3.31 Å) bonds per nm², for the two new faces together.", "The slab is bare and stoichiometric. A learned potential (PET-OMat) chose its cut and starting positions, from which r²SCAN relaxed it, with its middle held. A reconstruction may have been missed, and no other thickness was tried.", "The values leave out spin–orbit coupling.", "The remaining notes are on the crystal's structure and ground state.", "A real form can lie above another if it is made at high pressure or temperature. DFT can also misrank two forms, as r²SCAN puts rutile above anatase, and hcp Co above bcc.", "A partly filled 5f shell has several states in r²SCAN, and a calculation can end in one that is up to 0.1 eV per atom above the lowest, with another gap and another ranking of the magnetic orders. In our tests, r²SCAN's volumes for metals with moments on uranium ran from 4% too small to 7% too large.", "DFT can miss strong correlation in the 5f bands of uranium, so the real states at the Fermi level may be quite different.", "r²SCAN can give a metal moments that are too large, or that the real one lacks, and can choose the wrong order."], "caution": "Some of these results are doubtful; see the notes after them.", "values": {"surface_energy_J_per_m2": 1.29, "work_function_eV": 4.37, "tensile_surface_stress_averaged_over_directions_N_per_m": 2.0, "outer_atoms_move_out_from_slab_middle_A": {"Pd": -0.17, "Sb": 0.07}, "moment_within_spheres_of_topmost_atoms_μB": {"U": 2.72}, "their_moment_within_spheres_in_the_crystal_μB": {"U": 2.72}}, "structure": {"cell": {"a": 4.618, "c": 7.711}, "sites": [["U", "2a", 0, 0, 0], ["Pd", "2c", "1/3", "2/3", 0.25], ["Sb", "2d", "1/3", "2/3", 0.75]], "relaxed_in": "r²SCAN", "starting_structure": "a calculated one from the Materials Project", "slab": {"atoms": 24, "thickness_A": 16.1, "surface_cell": {"a": 4.58, "b": 7.71, "gamma": 90.0}}}, "ground_state": {"method": "r²SCAN", "program": "dft", "energy_above_hull_meV_per_atom": 29, "magnetic_order": "ferromagnetic", "kind_of_order_is_decided_in_this_method": false}, "notes_on_the_results": {"notes": ["Those differ slightly, which adds to the error of any difference between the runs, and can by itself fail a check.", "Relaxed in a learned potential, the crystal itself gains a little by distorting, which may have lowered this surface energy by up to 0.09 J/m².", "Another cut of this face gives 1.3 J/m².", "The remaining notes are on the crystal's structure and ground state.", "The crystal lies 29 meV per atom above another structure of this formula, one from our own calculations in space group P6_3mc.", "The ground state's moments on uranium are the spins alone, without the orbital moments that spin–orbit coupling brings. The real moments on uranium, and their order, may be quite different, and in many such metals they vanish.", "The magnetic order is undecided, since the states that were compared may fill their orbitals differently.", "A distortion to a lower symmetry strains the crystal by up to 0.8% and shifts atoms by up to 0.01 Å, which is averaged out in the structure that is given.", "Spin–orbit coupling takes the ground state's density of states at the Fermi level from 0.40 to 0.54 per eV per atom."]}, "run_times": {"this_property": ["The learned potential PET-OMat, first guess at the structure, which DFT may not use (12 atoms): 9 s on 4 vCPUs (AMD EPYC).", "The learned potential PET-OMat, screening and relaxations of candidate slabs, 3 runs (at most 96 atoms): from 92 s (1 face) to 9.8 min (13 faces) on 16 vCPUs (AMD EPYC), summing to 14 min.", "r²SCAN relaxation in a fixed cell, 3 runs (24 atoms, spin-polarised, cell with vacuum): from 2.2 min (40 k-points, 5 steps) to 5.2 min (32 k-points, 7 steps) on 16 vCPUs (AMD EPYC), summing to 11 min.", "r²SCAN single point, 4 runs (spin-polarised): from 2.2 min (24 atoms, 60 k-points, cell with vacuum) to 4.3 min (24 atoms, 96 k-points, cell with vacuum) on 16 vCPUs (AMD EPYC), summing to 13 min.", "r²SCAN single point, 3 runs (spin-polarised): from 10 min (12 atoms, 756 k-points) to 86 min (24 atoms, 96 k-points, cell with vacuum) on 32 vCPUs, summing to 1.9 h.", "r²SCAN relaxation in a fixed cell (24 atoms, 40 k-points, spin-polarised, cell with vacuum, 5 steps): 38 min on 16 vCPUs (AMD EPYC).", "r²SCAN single point, with its SCF unconverged (24 atoms, 96 k-points, spin-polarised, cell with vacuum): 50 min on 16 vCPUs (AMD EPYC).", "Together these used 93 vCPU-hours.", "These runs were for 4 cuts of its faces together."]}}